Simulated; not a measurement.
{"formula": "GdFe3(BO3)4", "space_group": "R32", "property": "effective masses", "method": {"name": "r²SCAN+U without spin–orbit coupling or phonons, as the bare bands' conductivity masses, averaged over each edge's carriers at 300 K", "program": "The DFT code and BoltzTraP2 26.3.1"}, "notes": ["A carrier's mass is the harmonic mean over directions.", "The distance to the next band is the least at one k-point, among the states within 0.1 eV of the edge.", "Spin–orbit coupling on its heavy atoms can change the masses markedly.", "The moments are held in their order, which a real crystal may have lost at 300 K. Another order, even of nearly the same energy, can halve or double a heavy mass.", "These masses can depend strongly on the U, and with the same U two codes differed by a quarter in one of our tests. Real carriers in such a crystal may hop as small polarons, which are left out.", "The remaining notes are on the crystal's structure and ground state.", "In our tests on oxides, the gap in r²SCAN with a U missed measured ones by 0.5 eV on average, and was about as often too wide as too narrow.", "r²SCAN+U can choose the wrong magnetic order, or give one to a crystal that really has none."], "caution": "Some of these results are doubtful; see the notes after them.", "structure": {"cell": {"a": 9.578, "c": 7.6}, "sites": [["Gd", "3a", 0, 0, 0], ["Fe", "9d", 0.5488, 0, 0], ["B", "3b", 0, 0, 0.5], ["B", "9e", 0.4489, 0, 0.5], ["O", "9e", 0.5923, 0, 0.5], ["O", "9e", 0.8562, 0, 0.5], ["O", "18f", 0.0237, 0.2112, 0.1826]], "relaxed_in": "r²SCAN+U (U = 2.5 eV on Fe)", "starting_structure": "a measured one from the Crystallography Open Database"}, "values": {"electron_mass_mₑ": 33, "electron_masses_by_direction_mₑ": {"in the ab plane": 31, "along c": 36}, "electron_density_of_states_mass_mₑ": 20, "effective_density_of_conduction_states_at_300_K_per_cm3": 2.3e+21, "distance_to_the_next_conduction_band_of_its_spin_eV": 0.0, "hole_mass_mₑ": 3.4, "hole_masses_by_direction_mₑ": {"in the ab plane": 3.0, "along c": 4.5}, "hole_density_of_states_mass_mₑ": 3.4, "effective_density_of_valence_states_at_300_K_per_cm3": 1.5e+20, "distance_to_the_next_valence_band_of_its_spin_eV": 0.17}, "ground_state": {"method": "r²SCAN+U", "program": "dft", "energy_above_hull_meV_per_atom": 10, "magnetic_order": "antiferromagnetic"}, "notes_on_the_results": {"notes": ["The magnetic cell is twice as large as the crystal's primitive cell. That folds the bands, so the next band can be the same one, brought from another wavevector."], "on_the_method": {"known_error": "We have no test on magnets or on bands as narrow as its electrons' and holes', whose masses depend strongly on the functional and the U, and whose real carriers often hop as small polarons."}}, "run_times": {"this_property": ["r²SCAN+U single point with band energies, 7 runs (40 atoms, 108 k-points, spin-polarised): from 41 s (bands at 26 k-points) to 4.4 min (bands at 160 k-points) on 16 vCPUs (AMD EPYC), summing to 17 min.", "BoltzTraP2, band interpolation and Boltzmann transport (40 atoms, 32 bands, 245 irreducible k-points): 8 s on 4 vCPUs (AMD EPYC).", "Together these used 4.4 vCPU-hours."]}}